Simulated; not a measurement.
{"formula": "FePd2Pt5", "space_group": "I4/mmm", "property": "magnetic ground state among collinear orders", "method": {"name": "r²SCAN", "program": "dft", "known_error": "On metals of V to Ni other than oxides and halides in our tests, it told rightly whether a magnet has a net moment or is an antiferromagnet in 82 of 96, made strong magnets' net moments 14% too large on average, and gave moments to 13 of 22 that have no magnetic order. Its competing phases and elements may have used any of our builds. Put on one zero, their energies agreed within 0.13 meV per atom in nine of ten, but about one magnetic run in fifty ended in another state."}, "notes": ["The moments are spins alone, and a site's is that within a sphere whose radius is about 0.4 of its atom's shortest bond.", "A label such as Pt1 counts that element's sites, in the structure's order.", "The values with spin–orbit coupling rest on a further run, with no atom moved and the spins started along c. All the others leave it out.", "The polarisation is averaged over about 0.1 eV.", "Moments that are too large can reverse the polarisation's sign, as they do in iron.", "In our tests r²SCAN made most magnetic metals' net moments too large, a few by over half. A weak moment can be several times too large, and even a large one may not be real."], "caution": "Some of these results are doubtful; see the notes after them.", "values": {"magnetic_order": "ferromagnetic", "kind_of_order_is_decided_in_this_method": true, "net_moment_μB_per_formula_unit": 5.96, "magnetisation_T": 0.58, "site_moments_μB": {"Fe": 3.57, "Pd": 0.29, "Pt1": 0.45, "Pt2": 0.38}, "spin_polarisation_at_fermi_level_percent": 8, "with_spin_orbit": {"sizes_of_spin_moments_μB": {"Fe": 3.54, "Pd": 0.23, "Pt": 0.35}, "net_spin_moment_μB_per_formula_unit": 5.58}, "without_it_on_the_same_k_points": {"sizes_of_spin_moments_μB": {"Fe": 3.56, "Pd": 0.26, "Pt": 0.38}, "net_spin_moment_μB_per_formula_unit": 5.77}, "list_of_orders": [{"order": "parallel spins", "energy_meV_per_magnetic_atom": 0}, {"order": "spins opposed in none of the Fe–Fe pairs at 3.91 Å and half at 8.28 Å", "energy_meV_per_magnetic_atom": 12.2}, {"order": "spins opposed in none of the Fe–Fe pairs at 3.91 Å and all at 8.28 Å", "energy_meV_per_magnetic_atom": 19.4}, {"order": "spins opposed in half of the Fe–Fe pairs at 3.91 Å and half at 8.28 Å", "energy_meV_per_magnetic_atom": 44}, {"order": "spins opposed in all of the Fe–Fe pairs at 3.91 Å and half at 8.28 Å", "energy_meV_per_magnetic_atom": 104}]}, "structure": {"cell": {"a": 3.906, "c": 15.62}, "sites": [["Fe", "2a", 0, 0, 0], ["Pd", "4e", 0, 0, 0.2524], ["Pt", "2b", 0, 0, 0.5], ["Pt", "8g", 0, 0.5, 0.1207]], "relaxed_in": "r²SCAN", "starting_structure": "a calculated one from the Alexandria database"}, "ground_state": {"method": "r²SCAN", "program": "dft", "energy_above_hull_meV_per_atom": 0}, "notes_on_the_results": {"notes": ["By their coarse meshes of k-points, the list's energies can be several meV off.", "This is the lowest state found from seven collinear starts. The list's distances and energies, per Fe, are from rougher runs with fewer k-points, on the structure relaxed from parallel spins. With the two compared states relaxed and with the full k-points, the best other state of short period (spins opposed in none of the pairs at 3.91 Å and all at 8.28 Å) lies 13.1 meV per Fe higher. An order that turns over less often, as with two layers up and two down, or unevenly, as with one spin in four, lies closer to parallel spins, at +8.4 meV per Fe with the full k-points, but isn't counted as the best other state. The list leaves out the state without moments, which lies at +2287."]}}